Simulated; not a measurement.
{"formula": "YbPd2As2", "space_group": "I4/mmm", "property": "plasma frequency and Fermi velocity", "method": {"name": "r²SCAN", "program": "The DFT code and BoltzTraP2 26.3.1", "known_error": "In our tests on 28 metals, its plasma frequencies missed the measured ones by 13% in the median and were mostly too high, most of all in the magnets Fe and FeSn, at 1.7 and 2.6 times the measured."}, "notes": ["BoltzTraP2 interpolated the bands from 210 irreducible k-points. The sums over the Fermi surface are at 300 K, without spin–orbit coupling. The plasma frequency is Drude's, unscreened. All electrons are taken to have one mean free path λ, which isn't calculated. Correlations that make electrons heavier are left out.", "The remaining notes are on the crystal's structure and ground state.", "r²SCAN binds trivalent Yb too weakly, by about 0.6 eV for each Yb atom beyond its usual error, and divalent YbCl₂ by 0.4, in our tests against measurement. It also puts Yb's filled 4f levels too high, which narrows the gap of a compound of divalent Yb or closes it."], "caution": "The crystal's structure or ground state is in some doubt; see the notes after the results.", "values": {"plasma_frequency_eV": 4.38, "rms_fermi_velocity_1e5_m_per_s": 5.41, "resistivity_times_mean_free_path_1e-16_ohm_m2": 14.1, "lowest_plasma_frequency_eV": 3.95, "highest_plasma_frequency_eV": 5.13, "resistivity_times_mean_free_path_along_best_axis_1e-16_ohm_m2": 10.5, "resistivity_times_mean_free_path_along_worst_axis_1e-16_ohm_m2": 16.9}, "structure": {"cell": {"a": 4.249, "c": 10.298}, "sites": [["Yb", "2a", 0, 0, 0], ["Pd", "4d", 0, 0.5, 0.25], ["As", "4e", 0, 0, 0.3819]], "relaxed_in": "r²SCAN", "starting_structure": "a calculated one from the Open Quantum Materials Database"}, "ground_state": {"method": "r²SCAN", "program": "dft", "energy_above_hull_meV_per_atom": 33, "magnetic_order": "none"}, "notes_on_the_results": {"notes": ["The plasma frequency is 3.95 eV in the ab plane and 5.13 along c, with a root mean square of 4.38. On their own k-mesh, these sums have 0.47 states per eV and atom at the Fermi level.", "The resistivity times λ is 16.9 × 10⁻¹⁶ Ω m² in the ab plane and 10.5 along c, with a harmonic mean of 14.1.", "The remaining notes are on the crystal's structure and ground state.", "Spin–orbit coupling takes the ground state's density of states at the Fermi level from 0.48 to 0.73 per eV per atom. So large a change may come from a sharp peak, and is then unreliable."]}, "run_times": {"this_property": ["r²SCAN single point with band energies, 3 runs (5 atoms, 512 k-points): from 14 s (bands at 89 k-points) to 24 s (bands at 320 k-points) on 4 vCPUs (Intel Xeon), summing to 58 s.", "BoltzTraP2, band interpolation and Boltzmann transport, 2 runs (5 atoms, 10 bands): 12 s (89 irreducible k-points) and 13 s (210 irreducible k-points) on 4 vCPUs (AMD EPYC).", "Together these used 5.5 vCPU-minutes."]}}